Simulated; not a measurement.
{"reaction": "[Bi(NO₃)(H₂O)₇]²⁺ ⇌ [Bi(NO₃)(OH)(H₂O)₅]⁺ + H₂O + H⁺", "what": "Loss of a proton from Bi(III) with 1 × nitrate, at a net charge of +2", "ligand": {"name": "nitrate", "as_a_neutral_molecule": "HNO₃", "SMILES_without_its_movable_protons,_and_with_its_donors_numbered": "[O-:1][N+]([O-:2])=[O:3]"}, "about": "An equilibrium in water at 25 °C and infinite dilution, of the sort that decides what wet etches, cleans and polishes dissolve and keep in solution. A complex here has one central atom, and is given in its lowest form found, with whatever number of bound waters that has. Ions and ligands are crossed to fill series, so many of these species would really precipitate, polymerise or react further, or form too slowly to be seen, and none of that is considered.", "series": ["Loss of a proton from M(III) with 1 × nitrate, at a net charge of +2", "Loss of a proton from Bi(III) with 1 × L, at a net charge of +2", "Loss of a proton from Bi(III) with n × nitrate, at a net charge of +3 − n", "Loss of a proton from Bi(III) with 1 × nitrate, at a net charge of q"], "method": {"solvent": "There are two models of the water, both inside a continuum. The fuller one gives each solute 12 explicit outer waters, beyond any that are bound to its centre. The other has no outer waters. The continuum has no hydrogen bonds, and hydrates small or highly charged ions too weakly, so without outer waters a reaction that neutralises charge is often too favourable by many powers of ten.", "structures": "The learned potential OrbMol-v2, with a cheap continuum and corrections from DFT, searched the number of bound waters, the donors, the protons' places, the shape and the conformation. The lowest forms were then relaxed in B3LYP-D4 by PySCF, in C-PCM water with SMD's radii, with def2-SVP on H to F, def2-TZVP on heavier atoms (less the main groups' f functions), and diffuse functions on N, chalcogens and halogens. They were ranked by their free energy in ωB97M-V, the main method, less 8 kJ/mol for each bound water, which is our estimate of its gain from outer waters. The lowest was given outer waters, as were any close second and any likely form with one or two more bound waters, which may last only among outer ones. The lowest of those was then taken, by that method and the potential's vibrations, or by DFT's own where those were in doubt. It's used in every method. The model with no outer waters uses the form from which that cluster was begun, which needn't be its own lowest. Except under its clusters, a species is described below as it is with no outer waters.", "outer_waters": "The learned potential searched about 250 arrangements of the outer waters on that form, and B3LYP-D4 relaxed the whole of the likeliest cluster in which the solute keeps its protons and ligands. Its vibrations are from one-sided differences of DFT's forces, less the potential's estimate of their anharmonic error. A solute X has the chemical potential of X(H₂O)₁₂, less that of (H₂O)₁₂ at a twelfth of the liquid's concentration. One minimum so stands for the liquid's many arrangements. Bound waters may come off as it relaxes, which leaves more than 12 outer ones, and those further ones are subtracted at water's own chemical potential. The solute's conformation isn't searched again among the waters, so it may keep an inner hydrogen bond that they would really open. A free ligand, or an ion with only water's ligands, usually has the mean of two or three independent searches. Any CCSD(T) value with outer waters is ωB97M-V's, plus what CCSD(T) changes in the reaction without them, in which each proton is for this counted as H₃O⁺ less H₂O. There is none if a species has another form among the waters.", "free_energies": "All methods share the terms for nuclear motion: a rigid rotor with B3LYP-D4's unscaled harmonic vibrations, from differences of its forces, with Grimme's free-rotor entropy for modes under about 100 cm⁻¹. Small imaginary wavenumbers, which waters' nearly free turns often give, count as real. The terms include the spin's multiplicity and the symmetry number, which for a complex and its clusters is that of its donors on the nearest ideal polyhedron, halved if it's chiral and its ligand isn't. A linear complex has the whole molecule's, if that is larger. Other forms, conformers and orbital degeneracy aren't counted. Solutes are at 1 mol/L, and water is the pure liquid.", "energies": "Final energies are single points by PySCF, in the def2-TZVPD basis with density fitting, in SMD's continuum of water at 25 °C, with SMD18's radii for Br and I and at least 2 Å for each metal. Elements past Kr have def2's scalar-relativistic core potentials, and there is no other relativity, no spin–orbit coupling and no counterpoise correction. The second continuum is C-PCM, with 1.2 times the van der Waals radii (1.32 Å for H, and at least 2.4 Å for metals) and no surface tensions. The values in a vacuum are on the same structures. There most ions with two or more negative charges don't bind their last electrons, which only the basis holds in. CCSD(T) is a composite estimate of its basis limit in a vacuum, with ωB97M-V's solvation energy added: Hartree–Fock in quadruple zeta, MP2's correlation extrapolated from triple and quadruple zeta (both by PySCF), and Psi4's DLPNO-CCSD(T) less its local MP2 in triple zeta, with its normal cut-offs, but for a tight one on pairs and looser ones on triples. The bases are jun-cc-pV(n+d)Z for H, B to F and Al to Cl, cc-pwCVnZ for the d block, and aug-cc-pwCVnZ less its highest diffuse shell for the heavier p block, with core potentials from Cu on. The d block's outer cores and the heavier p block's d shells are correlated, and other cores are frozen. On 14 small reactions of ours, the local approximation was 0.014 eV (0.6% of their mean size) from canonical CCSD(T) on average, and at most 0.04 eV (3%), and bound every complex a little too weakly.", "water": "With outer waters, a water molecule's chemical potential is the step from (H₂O)₁₂ to (H₂O)₁₃, by the means of about 16 searches of each. Without them, it's that of one molecule in the continuum, at 55.34 mol/L.", "protons": "With outer waters, the proton's chemical potential is calculated, as the step from (H₂O)₁₂ to H⁺(H₂O)₁₂. Without them it isn't calculated: its hydration free energy is −1112.5 kJ/mol, which Tissandier and colleagues derived from measurements (as given by Kelly, Cramer and Truhlar, J. Phys. Chem. B 111, 408).", "properties": "Charges, spins and Wiberg's bond orders are of ωB97M-V's orbitals in SMD, in intrinsic atomic orbitals that are built on the free atoms' Hartree–Fock orbitals. The frontier levels are that calculation's too, where the lowest empty one is often a diffuse state, and the dipole is about the centre of mass.", "tests": "Of 464 species that were searched again with twice the starts, 13 came out over 14 kJ/mol lower with outer waters, which is 2.5 powers of ten in a constant, and 13 as much higher. The largest fall was 25 kJ/mol. Of 925 searches of outer waters on ions that had several, 1 ended over 25 kJ/mol above their middle one, or the lower of two. Such a stray is left out, but wouldn't be noticed in a complex with a ligand, which nearly always has only one. In 189 reactions with no outer waters, ωB97M-V/def2-QZVPPD was 2.9 kJ/mol from the main method on average (4.2% of their free energies' mean size). In 189 reactions with no outer waters, ωB97M-V by Psi4 was 0.9 kJ/mol from the main method on average (1.3% of their free energies' mean size).", "runs": "The runs below include those on rival forms, whose warnings needn't apply to the forms that are used."}, "doubts": ["Some of these results are doubtful; see the notes after them."], "results": [{"model": "with 12 outer waters", "equation": "[Bi(NO₃)(H₂O)₇]²⁺ ⇌ [Bi(NO₃)(OH)(H₂O)₅]⁺ + H₂O + H⁺", "known_error": "Against 183 pKa values of complexes and oxoacids that were measured, or follow from measured constants, ωB97M-V's values with 12 outer waters were 1.6 powers of ten off on average (26% of their mean size), with a mean error of −0.3. The other methods' average misses were: PBE0-D3(BJ) 2.2, r²SCAN-D4 2.6, CCSD(T) 2.1 (on 81). Between like-charged cases that differ only in the ion or the ligand, the 1548 changes were off by 55% of their measured mean size, and 90% of the 1221 of a power of ten or more had the right sign. Within one oxidation state, the 563 changes were off by 80% of their measured mean size, and 85% of the 362 of a power of ten or more had the right sign. The check of ωB97M-V, whose marks were 2 powers of ten, 50% and 85%, was missed. For the 27 with this case's charges, the mean error was −0.4, with a standard deviation of 1.6. For the 4 with this ion, the mean error was +0.4. Too few have this ligand to give an error for those.", "scatter": "Independent searches of one solute's outer waters scatter by about 6 kJ/mol, which here is a standard deviation of about 1.4 in the value.", "pKa": {"ωB97M-V": 3.8, "PBE0-D3(BJ)": 2.0, "r²SCAN-D4": 2.7, "CCSD(T)": 2.7}, "agreement": "The 4 methods agree in sign, and span 1.8, or 47% of ωB97M-V's value. They share the structures and the model of the water, whose errors aren't in that spread."}, {"model": "with no outer waters", "equation": "[Bi(NO₃)(H₂O)₇]²⁺ ⇌ [Bi(NO₃)(OH)(H₂O)₅]⁺ + H₂O + H⁺", "known_error": "Against 184 pKa values of complexes and oxoacids that were measured, or follow from measured constants, ωB97M-V's values with no outer waters were 3.7 powers of ten off on average (61% of their mean size), with a mean error of −1.6. The other methods' average misses were: PBE0-D3(BJ) 3.7, r²SCAN-D4 3.6, LC-ωPBE-D3(BJ) 3.8, CCSD(T) 4.3 (on 98). Between like-charged cases that differ only in the ion or the ligand, the 1583 changes were off by 91% of their measured mean size, and 87% of the 1256 of a power of ten or more had the right sign. Within one oxidation state, the 564 changes were off by 118% of their measured mean size, and 85% of the 363 of a power of ten or more had the right sign. The check of ωB97M-V, whose marks were 2 powers of ten, 50% and 85%, was missed. For the 27 with this case's charges, the mean error was −3.1, with a standard deviation of 2.6. For the 4 with this ion, the mean error was −2.9. Too few have this ligand to give an error for those.", "pKa": {"ωB97M-V": -1.8, "PBE0-D3(BJ)": 0.7, "r²SCAN-D4": 0.4, "LC-ωPBE-D3(BJ)": 0.1, "CCSD(T)": -1.2}, "agreement": "The 5 methods differ in sign, and span 2.5, or 139% of ωB97M-V's value. They share the structures and the model of the water, whose errors aren't in that spread.", "in_another_continuum": {"ωB97M-V in C-PCM": -5.8}}], "free_energy's_parts_kJ_per_mol": {"ωB97M-V energy in a vacuum": 627.2, "ωB97M-V SMD solvation": 546.1, "the protons' cited hydration": -1112.5, "B3LYP-D4 nuclear motion, with spin and symmetry": -71.2, "total with no outer waters": -10.4, "ωB97M-V change to the model with outer waters": 32.0, "total with 12 outer waters": 21.6}, "species": [{"species": "[Bi(NO₃)(H₂O)₇]²⁺", "spin": "singlet", "coordination_number": 8, "shape": "square antiprismatic", "bonds_to_the_centre": [{"donor": "O of NO₃", "B3LYP-D4_lengths_Å": [2.589], "ωB97M-V_bond_orders": [0.2]}, {"donor": "H₂O", "B3LYP-D4_lengths_Å": [2.497, 2.498, 2.504, 2.505, 2.52, 2.525, 2.534], "ωB97M-V_bond_orders": [0.25, 0.24, 0.25, 0.24, 0.23, 0.23, 0.23]}], "ωB97M-V_charges_e": {"Bi": 1.85, "NO₃": -0.79, "H₂O, on average": 0.13}, "most_positive_proton": {"on": "O", "ωB97M-V_charge_e": 0.436, "B3LYP-D4_bond_length_Å": 0.973}, "ωB97M-V_levels_eV": {"highest filled": -10.468, "lowest empty": 0.313}, "ωB97M-V_dipole_D": 21.1, "ωB97M-V_SMD_solvation_energy_kJ_per_mol": -1024.4, "CCSD_T1_diagnostic": 0.0143, "B3LYP-D4_zero_point_energy_kJ_per_mol": 489.3, "symmetry_number": 1, "searched": {"relaxations by the learned potential": 528, "constitutions ranked by DFT": 61, "forms that DFT began to relax": 9}, "other_forms": [{"form": "[Bi(NO₃)(H₂O)₆]²⁺", "spin": "singlet", "shape": "dodecahedral", "donors": {"O of NO₃": 2, "H₂O": 6}, "free_energy_above_it_with_no_outer_waters_kJ_per_mol": {"ωB97M-V": -5.1, "PBE0-D3(BJ)": -5.3, "r²SCAN-D4": -3.7, "LC-ωPBE-D3(BJ)": -8.9}}, {"form": "[Bi(NO₃)(H₂O)₅]²⁺", "spin": "singlet", "shape": "pentagonal bipyramidal", "donors": {"O of NO₃": 2, "H₂O": 5}, "free_energy_above_it_with_no_outer_waters_kJ_per_mol": {"ωB97M-V": 7.9, "PBE0-D3(BJ)": 5.6, "r²SCAN-D4": 12.1, "LC-ωPBE-D3(BJ)": 0.6}}], "B3LYP-D4_harmonic_wavenumbers_cm⁻¹": "47i 13i 29 34 50 57 72 79 81 83 89 97 106 108 119 127 134 137 140 149 154 199 208 214 224 235 248 258 301 318 338 439 442 455 456 464 523 543 544 556 557 560 589 707 730 744 827 850 1103 1309 1454 1564 1568 1569 1570 1572 1587 1603 3572 3603 3730 3730 3733 3734 3737 3784 3785 3808 3809 3811 3814 3816", "B3LYP-D4_atoms_Å": "Bi 0.000 0.000 0.000; O 1.438 -2.120 0.375; N 2.460 -2.288 1.109; O 3.012 -3.389 1.133; O 2.889 -1.330 1.797; O 2.364 0.907 0.105; O 0.026 2.236 -1.110; O 0.499 0.039 2.453; O -1.917 -0.137 -1.630; O -1.512 -1.814 0.836; O -1.875 1.276 1.047; O 0.936 -0.750 -2.222; H -2.620 0.496 -1.407; H 1.176 0.004 -2.787; H -0.849 2.658 -1.144; H -2.103 -2.136 0.134; H 2.411 1.799 0.488; H 1.408 -0.324 2.525; H -1.637 2.201 1.230; H 2.821 0.322 0.744; H 1.762 -1.246 -2.090; H -0.998 -2.590 1.119; H -2.134 0.901 1.906; H -1.648 0.080 -2.539; H 0.612 2.883 -0.681; H 0.543 0.942 2.811", "forms_compared_with_outer_waters": {"about": "Each is from its own search, and as DFT left it. Their free energies are by ωB97M-V and the learned potential's vibrations, and are unsure by about 10 kJ/mol. ", "forms": [{"form": "[Bi(NO₃)(H₂O)₇]²⁺", "spin": "singlet", "shape": "dodecahedral", "donors": {"O of NO₃": 1, "H₂O": 7}, "free_energy_kJ_per_mol": 0}, {"form": "[Bi(NO₃)(H₂O)₆]²⁺", "spin": "singlet", "shape": "dodecahedral", "donors": {"O of NO₃": 2, "H₂O": 6}, "free_energy_kJ_per_mol": 1}]}, "its_clusters_with_outer_waters": [{"hydrogen_bonds_given_to_the_outer_waters": 12, "hydrogen_bonds_taken_from_them": 8, "ωB97M-V_charge_on_them_e": 0.56, "B3LYP-D4_bonds_to_the_centre_Å": {"O of NO₃": [2.885], "H₂O": [2.374, 2.421, 2.458, 2.52, 2.557, 2.571, 2.668]}, "ωB97M-V_chemical_potential_less_that_with_no_outer_waters_kJ_per_mol": -26.2}], "the_first_cluster's_B3LYP-D4_atoms_Å": "Bi 0.000 0.000 0.000; O 2.087 -1.991 -0.064; N 3.083 -1.927 0.690; O 3.289 -2.812 1.540; O 3.879 -0.960 0.587; O 2.308 0.970 -0.583; O -0.276 2.404 0.049; O 1.091 -0.034 2.108; O -2.049 -0.251 -1.510; O -0.874 -2.274 0.644; O -1.879 0.521 1.498; O 0.787 -0.250 -2.537; H -2.820 0.227 -1.116; H 1.686 0.098 -2.405; H -0.907 2.744 -0.661; H -1.167 -2.739 -0.177; H 2.445 1.876 -0.220; H 0.671 -0.544 2.851; H -1.603 1.245 2.120; H 2.993 0.387 -0.186; H 0.877 -1.233 -2.672; H -0.237 -2.861 1.125; H -2.165 -0.258 2.056; H -1.863 0.229 -2.355; H 0.565 2.921 0.028; H 1.466 0.813 2.465; O 0.897 -2.942 -2.600; H 1.371 -3.023 -1.755; H -0.050 -3.081 -2.368; O 4.624 0.646 2.826; H 4.425 0.023 2.097; H 5.457 1.071 2.571; O 2.396 2.172 2.920; H 2.254 2.553 3.800; H 3.273 1.705 2.955; O -1.191 1.213 -3.651; H -1.433 1.025 -4.570; H -0.347 0.733 -3.474; O -2.517 -1.706 2.818; H -1.756 -1.709 3.439; H -2.140 -2.146 2.026; O -1.757 -2.963 -1.816; H -2.062 -2.026 -1.846; H -2.521 -3.516 -2.038; O 0.763 -3.701 2.282; H 0.654 -4.652 2.431; H 1.701 -3.567 2.017; O -3.779 1.413 -0.249; H -4.714 1.289 -0.025; H -3.258 1.172 0.553; O 0.023 -1.679 3.955; H 0.332 -2.505 3.510; H 0.393 -1.698 4.851; O -2.069 3.091 -1.750; H -1.811 2.523 -2.508; H -2.807 2.609 -1.318; O 2.170 3.430 0.533; H 2.301 3.164 1.477; H 2.669 4.247 0.387; O -0.987 2.739 2.752; H -0.176 2.575 3.260; H -0.675 2.882 1.833"}, {"species": "[Bi(NO₃)(OH)(H₂O)₅]⁺", "spin": "singlet", "coordination_number": 7, "shape": "distorted pentagonal bipyramidal", "bonds_to_the_centre": [{"donor": "O of NO₃", "B3LYP-D4_lengths_Å": [2.971], "ωB97M-V_bond_orders": [0.07]}, {"donor": "OH", "B3LYP-D4_lengths_Å": [2.122], "ωB97M-V_bond_orders": [0.71]}, {"donor": "H₂O", "B3LYP-D4_lengths_Å": [2.471, 2.514, 2.528, 2.537, 2.555], "ωB97M-V_bond_orders": [0.26, 0.24, 0.22, 0.22, 0.21]}], "ωB97M-V_charges_e": {"Bi": 1.8, "NO₃": -0.85, "H₂O, on average": 0.12, "OH": -0.54}, "most_positive_proton": {"on": "O", "ωB97M-V_charge_e": 0.432, "B3LYP-D4_bond_length_Å": 0.972}, "ωB97M-V_levels_eV": {"highest filled": -10.197, "lowest empty": 0.51}, "ωB97M-V_dipole_D": 17.84, "ωB97M-V_SMD_solvation_energy_kJ_per_mol": -447.6, "CCSD_T1_diagnostic": 0.0148, "B3LYP-D4_zero_point_energy_kJ_per_mol": 394.8, "symmetry_number": 5, "searched": {"relaxations by the learned potential": 176, "constitutions ranked by DFT": 24, "forms that DFT began to relax": 9}, "other_forms": [{"form": "[Bi(NO₃)(OH)(H₂O)₄]⁺", "spin": "singlet", "shape": "pentagonal pyramidal", "donors": {"O of NO₃": 1, "H₂O": 4, "OH": 1}, "free_energy_above_it_with_no_outer_waters_kJ_per_mol": {"ωB97M-V": -14.1, "PBE0-D3(BJ)": -11.4, "r²SCAN-D4": -11.7, "LC-ωPBE-D3(BJ)": -16.6}}, {"form": "[Bi(NO₃)(OH)(H₂O)₃]⁺", "spin": "singlet", "shape": "square pyramidal", "donors": {"O of NO₃": 1, "H₂O": 3, "OH": 1}, "free_energy_above_it_with_no_outer_waters_kJ_per_mol": {"ωB97M-V": -7.5, "PBE0-D3(BJ)": -8.7, "r²SCAN-D4": -2.6, "LC-ωPBE-D3(BJ)": -13.9}}], "B3LYP-D4_harmonic_wavenumbers_cm⁻¹": "52i 24 31 45 56 71 78 89 92 101 112 120 129 132 140 151 158 178 198 216 221 234 247 288 346 392 422 434 438 497 517 534 547 589 602 722 732 734 838 841 912 1100 1328 1427 1566 1571 1576 1589 1606 3455 3531 3736 3740 3743 3767 3778 3783 3816 3818 3822", "B3LYP-D4_atoms_Å": "Bi 0.000 0.000 0.000; O -0.799 -2.034 -2.013; N -1.942 -2.533 -2.108; O -2.225 -3.308 -3.031; O -2.822 -2.237 -1.241; O 1.538 -1.528 1.317; O -2.347 0.501 -0.748; O -0.069 2.297 -1.055; O -0.469 0.995 1.815; O -1.355 -1.768 1.071; O 2.309 1.091 0.050; H -1.879 -1.424 1.814; H -2.875 0.878 -0.024; H -0.886 2.408 -1.569; H -0.190 1.925 1.765; H 2.073 -1.042 1.967; H 3.005 0.486 0.357; H 0.656 2.438 -1.687; H -2.747 -0.376 -0.940; H -2.005 -2.044 0.383; H 2.361 1.860 0.642; H 1.012 -2.160 1.835", "forms_compared_with_outer_waters": {"about": "Each is from its own search, and as DFT left it. Their free energies are by ωB97M-V and the learned potential's vibrations, and are unsure by about 10 kJ/mol. ", "forms": [{"form": "[Bi(NO₃)(OH)(H₂O)₅]⁺", "spin": "singlet", "shape": "pentagonal bipyramidal", "donors": {"O of NO₃": 1, "H₂O": 5, "OH": 1}, "free_energy_kJ_per_mol": 0}, {"form": "[Bi(NO₃)(OH)(H₂O)₄]⁺", "spin": "singlet", "shape": "pentagonal pyramidal", "donors": {"O of NO₃": 1, "H₂O": 4, "OH": 1}, "free_energy_kJ_per_mol": 3}]}, "its_clusters_with_outer_waters": [{"hydrogen_bonds_given_to_the_outer_waters": 9, "hydrogen_bonds_taken_from_them": 6, "ωB97M-V_charge_on_them_e": 0.3, "B3LYP-D4_bonds_to_the_centre_Å": {"O of NO₃": [2.864], "OH": [2.163], "H₂O": [2.481, 2.516, 2.52, 2.525, 2.588]}, "ωB97M-V_chemical_potential_less_that_with_no_outer_waters_kJ_per_mol": -10.3}], "the_first_cluster's_B3LYP-D4_atoms_Å": "Bi 0.000 0.000 0.000; O -0.852 -1.913 -1.953; N -2.006 -2.324 -2.247; O -2.149 -3.406 -2.835; O -3.009 -1.634 -1.939; O 1.104 -1.808 1.488; O -2.189 0.737 -0.906; O 0.507 1.757 -1.734; O -0.289 1.481 1.550; O -1.810 -1.252 1.238; O 2.412 0.663 0.268; H -1.525 -1.412 2.178; H -2.710 1.128 -0.160; H -0.274 2.337 -1.948; H -1.253 1.661 1.621; H 1.914 -1.430 1.892; H 2.877 0.083 -0.398; H 1.229 2.369 -1.432; H -2.633 -0.087 -1.227; H -2.624 -0.726 1.289; H 2.750 0.411 1.164; H 0.518 -1.972 2.265; O -3.076 7.025 0.522; H -2.552 7.719 0.090; H -3.122 7.300 1.452; O -2.011 4.494 0.193; H -2.359 5.406 0.324; H -1.105 4.475 0.583; O -2.989 2.178 1.214; H -2.784 3.097 0.904; H -3.773 2.240 1.779; O 0.515 4.010 1.197; H 0.277 3.057 1.377; H 0.761 4.387 2.055; O 1.218 -0.434 -3.355; H 0.500 -1.032 -3.077; H 0.971 0.429 -2.956; O 2.971 -0.188 2.764; H 2.267 0.195 3.346; H 3.796 -0.196 3.272; O 0.684 0.710 3.914; H 0.587 1.407 4.579; H 0.298 1.070 3.066; O 2.478 3.275 -0.614; H 1.869 3.690 0.039; H 2.686 2.406 -0.204; O 3.385 -0.857 -1.713; H 2.620 -0.790 -2.338; H 3.442 -1.797 -1.481; O -1.753 3.170 -2.215; H -1.862 3.737 -1.414; H -2.177 2.328 -1.955; O -1.358 -3.382 5.628; H -2.134 -3.090 6.132; H -0.670 -3.516 6.298; O -0.640 -1.688 3.590; H -0.241 -0.860 3.940; H -0.886 -2.261 4.354"}], "notes_on_the_results": {"doubts": ["[Bi(NO₃)(H₂O)₇]²⁺: Other clusters with outer waters were dropped as DFT relaxed them (in 1 attempt, a ligand came off the centre), so any that lasted may be untypical."]}, "run_times": ["a search by a learned potential (OrbMol-v2, with a cheap continuum), with single points by B3LYP-D4 in C-PCM water in PySCF, 2 runs (3 to 26 atoms): 18 to 549 s each on 8 vCPUs (AMD EPYC).", "relaxation of the likeliest forms by B3LYP-D4 in C-PCM water, in PySCF, 3 runs (19 to 26 atoms): 372 to 1,240 s each on 8 vCPUs (AMD EPYC).", "a search by a learned potential (OrbMol-v2, with a cheap continuum), with single points and forces by B3LYP-D4 in C-PCM water in PySCF, 3 runs (23 to 26 atoms): 598 to 829 s each on 8 vCPUs (AMD EPYC, Intel Xeon).", "relaxation of the likeliest forms by B3LYP-D4 in C-PCM water, in PySCF (3 atoms): 17 s on 4 vCPUs (AMD EPYC).", "vibrations by B3LYP-D4 in C-PCM water, in PySCF (3 atoms): 5 s on 4 vCPUs (AMD EPYC).", "def2-TZVPD single points in PySCF, in four functionals in SMD water, and in ωB97M-V also in C-PCM and a vacuum, 10 runs (3 to 26 atoms): 11 to 1,151 s each on 4 vCPUs (AMD EPYC).", "vibrations by B3LYP-D4 in C-PCM water, in PySCF, 7 runs (16 to 26 atoms): 236 to 1,092 s each on 16 vCPUs (AMD EPYC, Intel Xeon).", "a search of outer waters by a learned potential (OrbMol-v2, with a cheap continuum), 5 runs (55 to 62 atoms): 729 to 1,943 s each on 32 vCPUs (AMD EPYC, Intel Xeon).", "relaxation with outer waters by B3LYP-D4 in C-PCM water, in PySCF, 2 runs (61 to 62 atoms): 862 to 1,118 s each on 32 vCPUs (AMD EPYC).", "def2-TZVPD single points in PySCF, in three functionals in SMD water, 4 runs (55 to 62 atoms): 824 to 1,095 s each on 32 vCPUs (AMD EPYC, Intel Xeon).", "relaxation with outer waters by B3LYP-D4 in C-PCM water, in PySCF, 3 runs (55 to 59 atoms): 1,083 to 1,373 s each on 16 vCPUs (AMD EPYC, Intel Xeon).", "vibrations with outer waters by B3LYP-D4 in C-PCM water, in PySCF, 6 runs (58 to 62 atoms): 1,874 to 2,590 s each on 32 vCPUs (AMD EPYC).", "a search for forms with more bound waters by a learned potential (OrbMol-v2, with a cheap continuum), with single points by B3LYP-D4 in C-PCM water in PySCF (25 atoms): 81 s on 8 vCPUs (AMD EPYC)."]}